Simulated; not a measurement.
{"formula": "Ba4ZnSi3", "space_group": "Pmm2", "property": "relaxed structure and formation energy", "method": {"name": "r²SCAN", "program": "dft", "known_error": "On alloys and other crystals with few anions or none in our tests, it missed measured formation enthalpies by 0.05 eV per atom and volumes by 1.5% on average. Its competing phases and elements may have used any of our builds. Put on one zero, their energies agreed within 0.13 meV per atom in nine of ten, but about one magnetic run in fifty ended in another state."}, "notes": ["A learned potential took the relaxation's first steps, and DFT finished it. No distortion of lower symmetry was looked for, except any that an order of spins or orbitals brings, so the crystal may be unstable against one.", "The hull is built from a list of measured and predicted phases of these elements, in the same method. Most of those were relaxed by a learned potential and then loosely by DFT, which in a few left the potential's cell as it was.", "The states at the Fermi level are averaged over about 0.1 eV.", "A label such as Ba1 counts that element's sites, in the structure's order.", "The formation energy is relative to bcc Ba, hcp Zn and diamond Si.", "Our list of phases has no other structure of this formula, so none was compared."], "structure": {"cell": {"a": 4.288, "b": 4.946, "c": 12.438}, "sites": [["Ba", "1a", 0, 0, 0], ["Ba", "1b", 0, 0.5, 0.4805], ["Ba", "1c", 0.5, 0, 0.2699], ["Ba", "1d", 0.5, 0.5, 0.7687], ["Zn", "1a", 0, 0, 0.6731], ["Si", "1b", 0, 0.5, 0.1888], ["Si", "1c", 0.5, 0, 0.5668], ["Si", "1d", 0.5, 0.5, 0.0788]], "relaxed_in": "r²SCAN", "before_relaxation": {"source": "a calculated one from the Alexandria database", "space_group": "Pmm2", "cell": {"a": 4.301, "b": 4.966, "c": 12.48}, "sites": [["Ba", "1a", 0, 0, 0], ["Ba", "1b", 0, 0.5, 0.481], ["Ba", "1c", 0.5, 0, 0.2703], ["Ba", "1d", 0.5, 0.5, 0.7695], ["Zn", "1a", 0, 0, 0.6726], ["Si", "1b", 0, 0.5, 0.1894], ["Si", "1c", 0.5, 0, 0.5669], ["Si", "1d", 0.5, 0.5, 0.0783]]}}, "values": {"formation_energy_eV_per_atom": -0.428, "energy_above_hull_meV_per_atom": 50, "cohesive_energy_eV_per_atom": 3.38, "band_gap_eV": 0.0, "states_at_fermi_level_per_eV_per_atom": 0.28, "unenhanced_sommerfeld_coefficient_mJ_per_K2_per_mol_of_atoms": 0.65, "density_g_per_cm3": 4.4, "volume_Å3_per_atom": 32.98, "magnetic_order": "none", "dimensions_of_bonding": 3, "is_polar": true, "nearest_neighbours_Å": {"Zn–Si": 2.52, "Si–Si": 2.54, "Ba–Si": 3.41, "Ba–Zn": 3.44}, "neighbours": {"Ba1": "6 Si (2 at 3.41 and 4 at 3.42 Å), 8 Ba (2 at 3.98, 2 at 4.29 and 4 at 4.36 Å) and 1 Zn at 4.07 Å", "Ba2": "2 Zn at 3.44 Å, 5 Si (4 at 3.44 and 1 at 3.63 Å) and 8 Ba (2 at 4.18, 4 at 4.19 and 2 at 4.29 Å)", "Ba3": "7 Si (4 at 3.42, 2 at 3.43 and 1 at 3.69 Å) and 8 Ba (2 at 3.98, 4 at 4.19 and 2 at 4.29 Å)", "Ba4": "4 Zn at 3.48 Å, 3 Si (2 at 3.52 and 1 at 3.86 Å) and 8 Ba (2 at 4.18, 2 at 4.29 and 4 at 4.36 Å)", "Zn": "2 Si at 2.52 Å (117° apart) and 7 Ba (2 at 3.44, 4 at 3.48 and 1 at 4.07 Å)", "Si1": "2 Si at 2.54 Å (115° apart) and 7 Ba (2 at 3.41, 4 at 3.42 and 1 at 3.63 Å)", "Si2": "2 Zn at 2.52 Å (117° apart) and 7 Ba (4 at 3.44, 2 at 3.52 and 1 at 3.69 Å)", "Si3": "2 Si at 2.54 Å (115° apart) and 7 Ba (4 at 3.42, 2 at 3.43 and 1 at 3.86 Å)"}, "lowest_mixture_of_other_formulas": [{"formula": "Ba3Si2", "space_group": "P4_32_12", "share_of_atoms": 0.625, "formation_energy_eV_per_atom": -0.484, "structure_is_by_analogy": true}, {"formula": "BaZnSi", "space_group": "P6_3/mmc", "share_of_atoms": 0.375, "formation_energy_eV_per_atom": -0.468, "structure_is_from": "the Materials Project"}], "energy_above_that_mixture_meV_per_atom": 50}, "notes_on_the_results": {"notes": ["The relaxed crystal is itself among the listed phases, one from Alexandria.", "No moments survive from a start with parallel spins.", "It has no gap, as the valence and conduction bands overlap, by at least 0.58 eV."]}, "run_times": {"relaxation_and_ground_state": ["The learned potential PET-MAD, first guess at the structure, which DFT may not use (8 atoms): 14 s on 4 vCPUs (Intel Xeon).", "r²SCAN single point, 4 runs (8 atoms): from 13 s (120 k-points, light settings) to 22 s (336 k-points) on 4 vCPUs (AMD EPYC), summing to 75 s.", "r²SCAN relaxation (8 atoms, 180 k-points, 5 steps): 11 s on 16 vCPUs (AMD EPYC).", "r²SCAN single point with band energies, 2 runs (8 atoms, 168 k-points): 13 s (bands at 177 k-points) and 31 s (bands at 499 k-points) on 16 vCPUs (AMD EPYC).", "r²SCAN single point with band energies, 2 runs (8 atoms, 168 k-points): 14 s (bands at 7 k-points) and 21 s (bands at 14 k-points) on 4 vCPUs (AMD EPYC).", "Together these used 23 vCPU-minutes."]}}